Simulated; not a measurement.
{"formula": "Ba2CeSbO6", "space_group": "C2/m", "property": "magnetic ground state among collinear orders", "method": {"name": "r²SCAN+U (U = 1 eV on Ce)", "program": "dft", "known_error": "On oxides and halides of Ce and uranium we have tested it on only two measured magnets, which are too few to give its error."}, "notes": ["The moments are spins alone, and a site's is that within a sphere whose radius is about 0.4 of its atom's shortest bond.", "The values with spin–orbit coupling rest on a further run, with no atom moved and the spins started along c. All the others leave it out. A small change in Ce's spin doesn't show that the coupling matters little.", "The electrons with a U may settle in several states, and this is the lowest that a search found in this cell. The moment on Ce is the spin alone, without the orbital moment, which opposes the spin and is usually larger.", "In our tests on UO₂, CeO₂ and CeF₃, the gap in r²SCAN+U was about 1 to 3 eV too narrow (against the measured gaps in Chen and Kaltsoyannis, J. Phys. Chem. C 126, 11426, 2022; Lukens et al., Chemical Science, 2023; and Itoh et al., Journal of Luminescence, 2009)."], "caution": "Some of these results are doubtful; see the notes after them.", "structure": {"cell": {"a": 10.518, "b": 6.073, "c": 6.116, "beta": 125.3}, "sites": [["Ba", "4i", 0.2487, 0, 0.746], ["Ce", "2a", 0, 0, 0], ["Sb", "2d", 0, 0.5, 0.5], ["O", "4i", 0.2704, 0, 0.2189], ["O", "8j", 0.0271, 0.2681, 0.2985]], "relaxed_in": "r²SCAN+U (U = 1 eV on Ce)", "starting_structure": "a calculated one from the Open Quantum Materials Database"}, "values": {"magnetic_order": "ferromagnetic", "kind_of_order_is_decided_in_this_method": false, "net_moment_μB_per_formula_unit": 1.0, "magnetisation_T": 0.073, "site_moments_μB": {"Ce": 0.93}, "with_spin_orbit": {"sizes_of_spin_moments_μB": {"Ce": 0.92}, "net_spin_moment_μB_per_formula_unit": 0.99}, "without_it_on_the_same_k_points": {"sizes_of_spin_moments_μB": {"Ce": 0.93}, "net_spin_moment_μB_per_formula_unit": 1.0}, "list_of_orders": [{"order": "spins opposed in 2/3 of the Ce–Ce pairs at 6.07 Å, half at 6.09 Å and all at 6.12 Å", "energy_meV_per_magnetic_atom": -0.2}, {"order": "spins opposed in 2/3 of the Ce–Ce pairs at 6.07 Å, half at 6.09 Å and none at 6.12 Å", "energy_meV_per_magnetic_atom": -0.1}, {"order": "spins opposed in 2/3 of the Ce–Ce pairs at 6.07 Å, none at 6.09 Å and all at 6.12 Å", "energy_meV_per_magnetic_atom": -0.1}, {"order": "spins opposed in none of the Ce–Ce pairs at 6.07 Å, all at 6.09 Å and all at 6.12 Å", "energy_meV_per_magnetic_atom": -0.1}, {"order": "parallel spins", "energy_meV_per_magnetic_atom": 0}]}, "ground_state": {"method": "r²SCAN+U", "program": "dft", "energy_above_hull_meV_per_atom": 0}, "notes_on_the_results": {"notes": ["By their coarse meshes of k-points, the list's energies can be several meV off.", "The lowest orders that were compared lie within 1 meV per magnetic atom of each other, so in this method the crystal would order only below about 10 K, if at all, unless other pairs of spins couple more strongly.", "The magnetic order is undecided, since the lowest states are too close to rank with confidence. One of them has opposed spins and no net moment, and the values are for another.", "No state is clearly lower than this one, of those found from seven collinear starts. The list's distances and energies, per Ce, are from rougher runs with fewer k-points, on the structure relaxed from parallel spins. With the full k-points, and relaxed only where that promised a gain, the best other state lies 0.1 meV per Ce lower. That is so slight that parallel spins are shown by convention. The list leaves out further states, from −0.1 up."]}}